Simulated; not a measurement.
{"material": "Hf0.5Zr0.5O2 with Y on 12.5% of the cation sites and compensating vacancies on 3.12% of the O sites, as a (001) film at +2% biaxial strain", "series": ["Hf0.5Zr0.5O2 with 2n Y on cation sites and n anion vacancies, in a cell of 32 formula units, as a (001) film at +2% strain: the number n changes", "Hf0.5Zr0.5O2 with 4 X on cation sites and 2 anion vacancies, in a cell of 32 formula units, as a (001) film at +2% strain: the element X changes", "Hf0.5Zr0.5O2 with 4 Y on cation sites and 2 anion vacancies, in a cell of 32 formula units, as a (001) film: the strain changes", "Fluorite oxides with 4 Y on cation sites and 2 anion vacancies, in a cell of 32 formula units, as a (001) film at +2% strain: the host changes"], "method": "Plane-wave PAW DFT in our DFT code, with static nuclei, in a neutral periodic cell of 32 formula units, Hf14Zr14Y4O62. Structures were searched with the learned potential PET-MAD, which also proposed the steps, and relaxed on r²SCAN+rVV10's forces at the k-point (¼, ¼, ¼). Values in r²SCAN, PBEsol and LDA are each relaxed again in that functional, on its own lattice, and HSE06's are single points on the r²SCAN+rVV10 structures. Energies, gaps and charges are taken on four k-points that include Γ, after a search for lower electronic states, which also tries spin in the main method, and in the others if the gap is narrow. A gap is between the last filled and the first empty level there, a defect's included. The smooth cutoff is centred at 570 eV, or 510 eV in HSE06. The film is a bulk cell with no surfaces, whose plane is held at this strain from the same composition's stress-free polar phase (positive is tensile). It can stretch and shear out of that plane. The polar phase's long axis is a, its polar and spacer layers alternate along b, and its polar axis is c. Space groups are those of the pure oxides. The starting state was tested for a plateau by relaxing its atoms further, towards 0.001 eV/Å, and then its cell if they moved, and any fall of over 0.5 meV per formula unit was kept. The reversed states and any minimum on a route weren't tested so. The cations are in one fixed quasi-random arrangement. Coordinations are Hoppe's effective ones, with their weighted bond lengths. The dopants' and vacancies' sites aren't searched again in the reversed state, so it can differ in energy. Uniform reversal is a climbing elastic band on which the rows of anions along c are held in step, as is the ions' net shift along a and b. The atoms are otherwise free. A barrier is its top over the starting state. That top wasn't tested for a second unstable direction, so a lower way may lie beside it. The polarisation is half the charge that a reversal moves along c, by Berry phases. Those phases, and the images' and the reversed state's energies, are at (¼, ¼, ¼). The steepest slope is the field along c at which the band's own path would run downhill throughout. Nothing is relaxed in a field, so it only estimates the intrinsic coercive field. Real films switch by nuclei and moving walls, at lower fields. The free path holds no atoms, and its barrier depends on the cell's size. It was searched with PET-MAD, on which its way between the saddles rests. The other methods have only the saddle that is highest in the main one.", "known_errors": ["The checks against measurements give mean differences, for r²SCAN+rVV10 unless another method is named. Our marks were set beforehand. A value's is in brackets, and changes between compositions or stresses have to be within 50% of their size, with 80% going the right way.", "The polarisation by the tetragonal route, against spontaneous ones inferred from Y-doped HfO2 films: 12% off on 3 values (mark 20%). This met our marks.", "That polarisation, against √3 times the remanent one of (111) HfO2 films with Ce, Y or Zr: 2.1 times as large on 5 values (mark 20%); the changes are 46% off; 2 of 2 go the right way. This missed our marks. A remanent value counts only the part of a film that is polar and switches.", "The steepest slope of a uniform reversal's energy against its polarisation, on the route where it's least, against the coercive fields along c of (111) HfO2 films with Ce, Y or Zr: 7.7 times as large on 5 values (mark 50%). This missed our marks. Films switch by nuclei and moving walls.", "Barriers have no measured values. Other dopants weren't checked, nor the effects of vacancies or strain.", "VASP's r²SCAN+rVV10 differs by 4% on 22 barriers (of 74 meV per formula unit on average).", "In undoped crystals, on 24 barriers (of 106 meV per formula unit on average), the differences from the RPA are 5% for r²SCAN+rVV10, 7% for r²SCAN, 5% for PBEsol, 9% for LDA and 12% for HSE06.", "The free path is searched twice, the second time harder, and the lower sound one is kept. ", "Our DFT code warns that the Berry phases' mesh is coarse, but 2×2×4 k-points changed 15 polarisations by 0.3% at most.", "Another quasi-random arrangement of the dopants changed 48 uniform barriers by 11% on average, and 37 meV per formula unit at most."], "doubts": ["Some of these results are doubtful; see the notes after them."], "starting_state": {"r²SCAN+rVV10": {"a_b_c_A": [5.36, 5.181, 5.066], "angles_deg": [89.3, 90.4, 90.0], "volume_per_cation_site_A3": 35.16, "by_element": {"Y": {"coordination": 6.7, "bond_A": 2.304, "bader_charge_e": 2.25}, "Hf": {"coordination": 6.4, "bond_A": 2.132, "bader_charge_e": 2.72}, "Zr": {"coordination": 6.4, "bond_A": 2.152, "bader_charge_e": 2.68}, "O": {"coordination": 3.3, "bond_A": 2.155, "bader_charge_e": -1.37}}, "mean_anion_shifts_from_fluorite_A": {"tetragonal_along_a": 0.333, "polar_along_c": 0.229, "antipolar_along_c": 0.232}, "mean_stress_in_the_plane_GPa": 7.6}, "gap_eV": {"r²SCAN+rVV10": 4.12, "HSE06": 5.24}}, "uniform_reversal": {"by the tetragonal structure": {"motion": "The threefold oxygens go back through their fluorite sites, and the same layers end polar.", "no_band_to_a_reversed_state": "In r²SCAN+rVV10 the reversed state relaxed to a structure nearer to the tetragonal phase. It ended 0.31 Å rms from the pure tetragonal phase, with 0 atoms over 0.7 Å from its sites, and 15% of the way to the polar phase.", "r²SCAN+rVV10": {"tetragonal_minimum": "a distorted one, in which only 24% of the Hf and Zr that could have eight bonds keep them", "anions'_mean_travel_against_the_cations_A": 0.203, "effective_charge_of_an_anion_over_that_travel_e": -1.88, "images": {"charge_switched_uC_per_cm2": [0.0, 5.2, 11.0, 17.9, 25.0, 29.3, 33.5], "largest_force_left_eV_per_A": 0.07}}, "top": {"r²SCAN+rVV10": {"a_b_c_A": [5.36, 5.181, 5.063], "angles_deg": [90.2, 91.2, 90.0], "volume_per_cation_site_A3": 35.14, "by_element": {"Y": {"coordination": 7.0, "bond_A": 2.321, "bader_charge_e": 2.26}, "Hf": {"coordination": 6.2, "bond_A": 2.127, "bader_charge_e": 2.73}, "Zr": {"coordination": 6.1, "bond_A": 2.142, "bader_charge_e": 2.68}, "O": {"coordination": 3.2, "bond_A": 2.15, "bader_charge_e": -1.37}}, "mean_anion_shifts_from_fluorite_A": {"tetragonal_along_a": 0.299, "polar_along_c": 0.075, "antipolar_along_c": 0.099}, "mean_stress_in_the_plane_GPa": 7.2}, "gap_eV": {"r²SCAN+rVV10": 4.36, "HSE06": 5.5}}}, "with the layers changing roles": {"motion": "The spacer layers turn polar as the polar ones turn into spacers. Halfway is the Pbcn structure, or the tetragonal one where the antipolar shift vanishes.", "polarisation_uC_per_cm2": {"r²SCAN+rVV10": 34.2}, "steepest_slope_as_a_field_there_and_back_MV_per_cm": {"r²SCAN+rVV10": [4.4, 2.4]}, "antipolar_shift_near_halfway_A": {"r²SCAN+rVV10": 0.09}, "r²SCAN+rVV10": {"anions'_mean_travel_against_the_cations_A": 0.408, "effective_charge_of_an_anion_over_that_travel_e": -1.9, "images": {"charge_switched_uC_per_cm2": [0.0, 3.3, 4.9, 7.7, 11.4, 16.4, 22.8, 28.9, 35.5, 44.1, 53.6, 61.0, 68.4], "largest_force_left_eV_per_A": 0.05}}, "top": {"r²SCAN+rVV10": {"a_b_c_A": [5.36, 5.181, 5.059], "angles_deg": [90.9, 90.1, 90.0], "volume_per_cation_site_A3": 35.11, "by_element": {"Y": {"coordination": 6.8, "bond_A": 2.309, "bader_charge_e": 2.26}, "Hf": {"coordination": 6.0, "bond_A": 2.119, "bader_charge_e": 2.72}, "Zr": {"coordination": 6.1, "bond_A": 2.14, "bader_charge_e": 2.69}, "O": {"coordination": 3.1, "bond_A": 2.146, "bader_charge_e": -1.37}}, "mean_anion_shifts_from_fluorite_A": {"tetragonal_along_a": 0.302, "polar_along_c": -0.087, "antipolar_along_c": 0.112}, "mean_stress_in_the_plane_GPa": 6.9}, "gap_eV": {"r²SCAN+rVV10": 4.31, "HSE06": 5.44}}}, "across the cation planes": {"motion": "The threefold oxygens go on through a plane of cations, by the Pbcm structure. That moves charge the opposite way to the other two routes.", "polarisation_uC_per_cm2": {"r²SCAN+rVV10": 70.3, "PBEsol": 70.1, "LDA": 69.5}, "steepest_slope_as_a_field_there_and_back_MV_per_cm": {"r²SCAN+rVV10": [18.0, 26.7], "PBEsol": [16.9, 26.5], "LDA": [18.1, 26.9]}, "r²SCAN+rVV10": {"anions'_mean_travel_against_the_cations_A": 0.775, "effective_charge_of_an_anion_over_that_travel_e": -2.06, "images": {"charge_switched_uC_per_cm2": [0.0, 7.7, 17.8, 32.9, 52.0, 74.3, 96.5, 113.5, 124.0, 132.8, 140.6], "largest_force_left_eV_per_A": 0.07}}, "top": {"r²SCAN+rVV10": {"a_b_c_A": [5.36, 5.181, 4.965], "angles_deg": [88.8, 90.7, 90.0], "volume_per_cation_site_A3": 34.46, "by_element": {"Y": {"coordination": 6.6, "bond_A": 2.309, "bader_charge_e": 2.25}, "Hf": {"coordination": 6.1, "bond_A": 2.12, "bader_charge_e": 2.71}, "Zr": {"coordination": 6.4, "bond_A": 2.162, "bader_charge_e": 2.67}, "O": {"coordination": 3.2, "bond_A": 2.145, "bader_charge_e": -1.36}}, "mean_anion_shifts_from_fluorite_A": {"tetragonal_along_a": 0.328, "polar_along_c": 0.628, "antipolar_along_c": 0.631}, "mean_stress_in_the_plane_GPa": 8.0}, "gap_eV": {"r²SCAN+rVV10": 3.61, "HSE06": 4.7}}}}, "easiest_uniform_route": {"r²SCAN+rVV10": "with the layers changing roles", "HSE06": "with the layers changing roles"}, "lowest_free_path_found": {"search": "PET-MAD relaxed 8 paths, towards 2 reversed states. The one that was kept, by its r²SCAN+rVV10 top, began as the route with the layers changing roles, taken as a moving front. It has 1 high summit in PET-MAD, of which r²SCAN+rVV10 refined 1.", "r²SCAN+rVV10": {"barrier_eV_per_cell": 0.94, "barrier_over_the_lowest_uniform_one": 0.91, "rows_of_oxygen_at_the_top": {"under a fifth of the way": 0, "on their way": 8, "over four fifths of the way": 8}}, "top": {"r²SCAN+rVV10": {"a_b_c_A": [5.36, 5.181, 5.062], "angles_deg": [91.4, 89.0, 90.0], "volume_per_cation_site_A3": 35.13, "by_element": {"Y": {"coordination": 6.8, "bond_A": 2.307, "bader_charge_e": 2.26}, "Hf": {"coordination": 6.1, "bond_A": 2.122, "bader_charge_e": 2.72}, "Zr": {"coordination": 6.0, "bond_A": 2.137, "bader_charge_e": 2.68}, "O": {"coordination": 3.2, "bond_A": 2.147, "bader_charge_e": -1.37}}, "mean_anion_shifts_from_fluorite_A": {"tetragonal_along_a": 0.309, "polar_along_c": -0.107, "antipolar_along_c": 0.123}, "mean_stress_in_the_plane_GPa": 6.5}, "gap_eV": {"r²SCAN+rVV10": 4.33, "HSE06": 5.46}}}, "r²SCAN+rVV10_structure_at_the_top_with_the_layers_changing_roles": {"cell_A": [[10.72, 0.0, 0.0], [0.0, 10.361, 0.0], [-0.026, -0.159, 10.116]], "fractional_positions": {"Y": "0.9986 0.0025 0.0172; 0.2426 0.5145 0.2751; 0.5019 0.4885 0.5252; 0.4904 0.7507 0.7688", "Hf": "0.0130 0.0019 0.5200; 0.9970 0.2638 0.7705; 0.0084 0.4964 0.5229; 0.9880 0.7564 0.2694; 0.2649 0.2454 0.5132; 0.2444 0.7520 0.5281; 0.5125 0.2412 0.2689; 0.4931 0.2602 0.7842; 0.5170 0.5015 0.0161; 0.5104 0.7324 0.2554; 0.7427 0.9896 0.7764; 0.7678 0.2548 0.0225; 0.7647 0.2523 0.5267; 0.7596 0.7557 0.0180", "Zr": "0.9973 0.2624 0.2732; 0.0083 0.5039 0.0210; 0.9863 0.7498 0.7656; 0.2319 0.0017 0.2646; 0.2424 0.9914 0.7677; 0.2394 0.2392 0.9931; 0.2404 0.5132 0.7628; 0.2496 0.7618 0.0251; 0.5079 0.0024 0.0196; 0.5201 0.0095 0.5340; 0.7410 0.9964 0.2772; 0.7386 0.4963 0.2797; 0.7391 0.4963 0.7711; 0.7531 0.7535 0.5247", "O": "0.1606 0.1192 0.1264; 0.0897 0.1205 0.3747; 0.1752 0.1103 0.6186; 0.1032 0.1300 0.8725; 0.1098 0.3744 0.1434; 0.1455 0.3706 0.4070; 0.0986 0.3779 0.6492; 0.1475 0.3775 0.8911; 0.1531 0.6229 0.1173; 0.0893 0.6276 0.3826; 0.1415 0.6211 0.6283; 0.0809 0.6127 0.8681; 0.1023 0.8706 0.1560; 0.1564 0.8841 0.4070; 0.0999 0.8739 0.6502; 0.1449 0.8693 0.8951; 0.4082 0.1552 0.1214; 0.3495 0.1020 0.3896; 0.4315 0.1527 0.6233; 0.3413 0.1388 0.8604; 0.3919 0.3616 0.3694; 0.3456 0.3719 0.6553; 0.3969 0.3714 0.9305; 0.4072 0.6007 0.1462; 0.3546 0.6925 0.3810; 0.3748 0.6253 0.6387; 0.3348 0.6327 0.8967; 0.3550 0.8726 0.1659; 0.3549 0.8908 0.6213; 0.3867 0.8940 0.9012; 0.6606 0.1264 0.1333; 0.5934 0.1041 0.3766; 0.6783 0.1060 0.6207; 0.5874 0.1118 0.8714; 0.5915 0.3802 0.1539; 0.6536 0.3552 0.3962; 0.6092 0.3596 0.6566; 0.6483 0.3680 0.9032; 0.6536 0.6297 0.1321; 0.5917 0.6034 0.3722; 0.6554 0.6181 0.6303; 0.5950 0.6075 0.8792; 0.5971 0.8795 0.1478; 0.6343 0.8616 0.3943; 0.6106 0.8769 0.6487; 0.6453 0.8743 0.9049; 0.9097 0.1600 0.1283; 0.8387 0.1416 0.3762; 0.9272 0.1484 0.6213; 0.8408 0.1339 0.8766; 0.8479 0.3985 0.1409; 0.8968 0.3917 0.3932; 0.8559 0.3861 0.6455; 0.8985 0.3781 0.8978; 0.9117 0.6499 0.1195; 0.8333 0.6484 0.3682; 0.9023 0.6388 0.6200; 0.8363 0.6329 0.8770; 0.8450 0.8854 0.1466; 0.8999 0.8896 0.3941; 0.8536 0.8867 0.6418; 0.8851 0.8724 0.8886"}}, "notes_on_the_results": {"doubts": ["In r²SCAN, the polar phase distorted past our own limits for counting it as that phase, or changed its variant. It ended 0.29 Å rms from the pure polar phase, with 5 atoms over 0.7 Å from its sites, and 29% of the way to the monoclinic phase.", "In PBEsol, the reversed state of the route with the layers changing roles relaxed to a structure nearer to the monoclinic phase. It ended 0.23 Å rms from the pure monoclinic phase, with 1 atom over 0.7 Å from its sites, and 30% of the way to the tetragonal phase.", "In LDA, the reversed state of the route with the layers changing roles relaxed to a structure nearer to the tetragonal phase. It ended 0.30 Å rms from the pure tetragonal phase, with 0 atoms over 0.7 Å from its sites, and 35% of the way to the polar phase.", "In LDA no saddle was found near the free path's top, so it has no value there."]}, "run_times": ["tighter r²SCAN+rVV10 relaxations of the phases in our DFT code, 6 runs (94 atoms): 59 to 141 s each on 8 vCPUs (AMD EPYC, AMD EPYC 9755).", "one route's r²SCAN+rVV10 relaxations and elastic bands in our DFT code, with starts and steps from PET-MAD, 3 runs (94 atoms): 979 to 1,345 s each on 8 vCPUs (AMD EPYC 9755).", "a search for paths with PET-MAD, and its r²SCAN+rVV10 saddles in our DFT code, 2 runs (94 atoms): 723 to 1,352 s each on 16 vCPUs (Intel Xeon 6975P-C).", "r²SCAN+rVV10 single points in our DFT code, with a search for lower electronic states and Bader charges (94 atoms): 1,889 s on 8 vCPUs (AMD EPYC 9755).", "the phases, bands and saddle relaxed again in r²SCAN, in our DFT code, with steps from PET-MAD (94 atoms): 407 s on 8 vCPUs (AMD EPYC 9755).", "tighter r²SCAN relaxations of the phases in our DFT code (94 atoms): 237 s on 8 vCPUs (AMD EPYC 9755).", "r²SCAN single points in our DFT code, with a search for lower electronic states (94 atoms): 476 s on 8 vCPUs (AMD EPYC 9755).", "the phases, bands and saddle relaxed again in PBEsol, in our DFT code, with steps from PET-MAD (94 atoms): 756 s on 8 vCPUs (AMD EPYC 9755).", "tighter PBEsol relaxations of the phases in our DFT code (94 atoms): 267 s on 8 vCPUs (AMD EPYC 9755).", "PBEsol single points in our DFT code, with a search for lower electronic states (94 atoms): 293 s on 8 vCPUs (AMD EPYC 9755).", "the phases, bands and saddle relaxed again in LDA, in our DFT code, with steps from PET-MAD (94 atoms): 1,282 s on 8 vCPUs (AMD EPYC 9755).", "tighter LDA relaxations of the phases in our DFT code (94 atoms): 187 s on 8 vCPUs (AMD EPYC 9755).", "LDA single points in our DFT code, with a search for lower electronic states (94 atoms): 157 s on 8 vCPUs (AMD EPYC 9755).", "HSE06 single points in our DFT code, with a search for lower electronic states, 2 runs (94 atoms): 14 to 73 s each on one H100.", "r²SCAN+rVV10 single points in our DFT code, with a search for lower electronic states and Berry phases (94 atoms): 2,086 s on 8 vCPUs (AMD EPYC 9755).", "PBEsol single points in our DFT code, with a search for lower electronic states and Berry phases (94 atoms): 179 s on 8 vCPUs (AMD EPYC 9755).", "LDA single points in our DFT code, with a search for lower electronic states and Berry phases (94 atoms): 200 s on 8 vCPUs (AMD EPYC 9755)."]}